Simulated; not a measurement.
{"formula": "CrSb2S4Br", "space_group": "C2/m", "property": "magnetic ground state among collinear orders", "method": {"name": "r²SCAN+rVV10", "program": "dft", "known_error": "On insulators without a U in our tests, it told rightly whether a magnet has a net moment or is an antiferromagnet in 124 of 135, missed measured ordered moments by 0.4 μB on average, and gave an order to 9 of 22 that really have none. Its competing phases and elements may have used any of our builds. Put on one zero, their energies agreed within 0.13 meV per atom in nine of ten, but about one magnetic run in fifty ended in another state."}, "notes": ["The moments are spins alone, and a site's is that within a sphere whose radius is about 0.4 of its atom's shortest bond.", "A label such as S2 counts that element's sites, in the structure's order.", "The values with spin–orbit coupling rest on a further run, with no atom moved and the spins started along c. All the others leave it out.", "Without a U, the gap in r²SCAN+rVV10 of a compound with moments on an open d shell can be several times too narrow."], "caution": "Some of these results are doubtful; see the notes after them.", "values": {"magnetic_order": "antiferromagnetic", "kind_of_order_is_decided_in_this_method": true, "net_moment_μB_per_formula_unit": 0.0, "site_moments_μB": {"Cr": [2.77, -2.77], "S2": [0.05, -0.05]}, "with_spin_orbit": {"sizes_of_spin_moments_μB": {"Cr": 2.77}}, "without_it_on_the_same_k_points": {"sizes_of_spin_moments_μB": {"Cr": 2.77}}, "list_of_orders": [{"order": "the ground state's order (spins opposed in none of the Cr–Cr pairs at 3.68 Å, all at 6.26 Å and none at 8.66 Å)", "energy_meV_per_magnetic_atom": -2.6}, {"order": "spins opposed in none of the Cr–Cr pairs at 3.68 Å, none at 6.26 Å and all at 8.66 Å", "energy_meV_per_magnetic_atom": -1.6}, {"order": "spins opposed in none of the Cr–Cr pairs at 3.68 Å, all at 6.26 Å and all at 8.66 Å", "energy_meV_per_magnetic_atom": -0.9}, {"order": "parallel spins", "energy_meV_per_magnetic_atom": 0}, {"order": "spins opposed in all of the Cr–Cr pairs at 3.68 Å, half at 6.26 Å and half at 8.66 Å", "energy_meV_per_magnetic_atom": 28}]}, "structure": {"cell": {"a": 11.956, "b": 3.682, "c": 9.335, "beta": 117.24}, "sites": [["Cr", "2a", 0, 0, 0], ["Sb", "4i", 0.2103, 0, 0.7592], ["S", "4i", 0.1587, 0, 0.2813], ["S", "4i", 0.3885, 0, 0.0502], ["Br", "2d", 0, 0.5, 0.5]], "relaxed_in": "r²SCAN+rVV10", "starting_structure": "a calculated one, made by putting other elements into a structure from the Materials Project or the Crystallography Open Database and relaxing it with the learned potential PET-OMat"}, "ground_state": {"method": "r²SCAN+rVV10", "program": "dft", "energy_above_hull_meV_per_atom": 30}, "notes_on_the_results": {"notes": ["By their coarse meshes of k-points, the list's energies can be several meV off.", "Spins are parallel out to 3.68 Å, and opposed in all of the Cr–Cr pairs at 6.25 Å and in none at 7.36 Å.", "This is the lowest state found from nine collinear starts. The list's distances and energies, per Cr, are from rougher runs with fewer k-points, on the structure relaxed from parallel spins. With the two compared states relaxed and with the full k-points, this state lies 2.7 meV per Cr below parallel spins. The list leaves out further states, from +9.5 up."]}}